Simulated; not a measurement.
{"formula": "Ti3B4", "space_group": "Immm", "property": "core-level shift in X-ray photoemission", "of": {"line": "B 1s", "reference": "ZrB₂, in space group 191"}, "method": {"name": "r²SCAN without spin–orbit coupling, with a core electron lifted to the Fermi level on one atom in a supercell of 63 atoms, and the valence electrons relaxed (ΔSCF). Our own script subtracts the reference crystal's result", "program": "VASP 6.6.1", "known_error": "In our tests on 43 lines of metals it missed the measured shifts by 0.3 eV on average, and Pd's and Pt's in intermetallics were about 0.6 too high."}, "notes": ["The sites of B are numbered as the structure lists them, and a value without a site is the mean over its atoms.", "A positive shift is a higher binding energy than the reference's. The initial-state part is from the level's depth in the ground state, and the screening part is positive where the hole is screened less well than in the reference. Satellites, vibrations and surfaces are left out.", "The level's depth is from the crystal's own cell, and the screening part from two runs of the supercell with the same settings, with the hole and without. There the hole's atom is a species of its own, and the others may have softer PAW files.", "The reference was calculated at its measured structure."], "structure": {"cell": {"a": 3.033, "b": 3.256, "c": 13.721}, "sites": [["Ti", "2a", 0, 0, 0], ["Ti", "4j", 0.5, 0, 0.1852], ["B", "4i", 0, 0, 0.4357], ["B", "4j", 0.5, 0, 0.3683]], "relaxed_in": "r²SCAN", "starting_structure": "a calculated one from the Materials Project"}, "values": {"binding_energy_from_the_fermi_level_eV": 186.73, "binding_energy_shift_eV": -1.17, "initial_state_part_eV": -1.05, "screening_part_eV": -0.12, "binding_energy_from_the_fermi_level_by_site_eV": {"B1": 186.91, "B2": 186.55}, "binding_energy_shift_by_site_eV": {"B1": -0.99, "B2": -1.35}, "initial_state_part_by_site_eV": {"B1": -0.94, "B2": -1.16}, "screening_part_by_site_eV": {"B1": -0.05, "B2": -0.19}, "counted_from": "the Fermi level", "reference_counted_from": "the Fermi level"}, "ground_state": {"method": "r²SCAN", "program": "our DFT code", "energy_above_hull_meV_per_atom": 0, "magnetic_order": "none"}, "run_times": {"this_property": ["VASP, r²SCAN ground state with its core levels, 2 runs: 29 s (3 atoms, 8,379 k-points) and 55 s (7 atoms, 1,280 k-points) on 16 vCPUs (AMD EPYC).", "VASP, r²SCAN ΔSCF core-level binding energy from a ground state and a core-hole run, 3 runs (48 k-points): from 6.5 min (63 atoms) to 12 min (81 atoms) on 16 vCPUs (AMD EPYC), summing to 26 min.", "Together these used 7.3 vCPU-hours.", "Its runs, timed or not, include those on its reference."]}}